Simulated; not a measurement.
{"formula": "C15H13ClN4O4", "space_group": "P-1", "property": "electric field gradients and quadrupole couplings", "method": {"name": "r²SCAN+rVV10", "program": "dft", "known_error": "In our tests on 74 crystals, 83 quadrupole couplings of various elements lay typically 10% from the measured ones, and within 25% four times in five, though small ones can be far off."}, "notes": ["The gradients are for atoms at rest. Vzz is the tensor's principal value of largest size. A coupling is the size of eQVzz/h, for the isotope's tabulated quadrupole moment Q (Stone, IAEA, INDC(NDS)-0833, 2021). A site's number counts its element's sites in the structure's order.", "Our tests had no ²H, and no ¹⁴N in a molecule. Where water or a CH₃, NH₃ or NH₄ group turns, a measured coupling is an average, and can be far smaller.", "The remaining notes are on the crystal's structure and ground state.", "In a crystal of molecules, the gap in r²SCAN+rVV10 was typically 35 to 45% narrower than by G₀W₀ in our tests."], "caution": "Some of these results are doubtful; see the notes after them.", "structure": {"cell": {"a": 8.569, "b": 9.212, "c": 10.414, "alpha": 70.7, "beta": 71.98, "gamma": 85.5}, "sites": [["C", "2i", 0.004, 0.4677, 0.1778], ["C", "2i", 0.0488, 0.6209, 0.1422], ["C", "2i", 0.0622, 0.3565, 0.2781], ["C", "2i", 0.1501, 0.6556, 0.2109], ["C", "2i", 0.1615, 0.4032, 0.3416], ["C", "2i", 0.2074, 0.8127, 0.1763], ["C", "2i", 0.253, 0.7945, 0.4088], ["C", "2i", 0.2939, 0.0544, 0.0512], ["C", "2i", 0.3227, 0.0162, 0.1836], ["C", "2i", 0.3403, 0.198, 0.9487], ["C", "2i", 0.4002, 0.1172, 0.2196], ["C", "2i", 0.4084, 0.6497, 0.5714], ["C", "2i", 0.4202, 0.2984, 0.9834], ["C", "2i", 0.4183, 0.7281, 0.4236], ["C", "2i", 0.4507, 0.2585, 0.1155], ["H", "2i", 0.0039, 0.7108, 0.0657], ["H", "2i", 0.0319, 0.2357, 0.3073], ["H", "2i", 0.0776, 0.5647, 0.8701], ["H", "2i", 0.1585, 0.7045, 0.4551], ["H", "2i", 0.2084, 0.3195, 0.4213], ["H", "2i", 0.195, 0.9113, 0.9668], ["H", "2i", 0.2162, 0.8831, 0.4594], ["H", "2i", 0.3155, 0.2292, 0.8474], ["H", "2i", 0.4228, 0.0874, 0.3218], ["H", "2i", 0.4594, 0.4103, 0.9048], ["H", "2i", 0.4544, 0.6448, 0.3661], ["H", "2i", 0.5149, 0.3391, 0.1384], ["H", "2i", 0.5133, 0.8188, 0.3802], ["O", "2i", 0.0531, 0.0178, 0.6206], ["O", "2i", 0.1404, 0.8812, 0.8219], ["O", "2i", 0.1787, 0.152, 0.7232], ["O", "2i", 0.3365, 0.9925, 0.5957], ["N", "2i", 0.2054, 0.5492, 0.3095], ["N", "2i", 0.2211, 0.9253, 0.052], ["N", "2i", 0.2651, 0.8664, 0.2588], ["N", "2i", 0.3996, 0.5838, 0.689], ["Cl", "2i", 0.1776, 0.0117, 0.6892]], "relaxed_in": "r²SCAN+rVV10", "starting_structure": "a measured one from the Crystallography Open Database"}, "values": {"sites": {"C1": {"Vzz_1e21_V_per_m2": 3.86, "asymmetry": 0.06}, "C2": {"Vzz_1e21_V_per_m2": 3.06, "asymmetry": 0.19}, "C3": {"Vzz_1e21_V_per_m2": 3.56, "asymmetry": 0.06}, "C4": {"Vzz_1e21_V_per_m2": -1.63, "asymmetry": 0.93}, "C5": {"Vzz_1e21_V_per_m2": 3.17, "asymmetry": 0.61}, "C6": {"Vzz_1e21_V_per_m2": -2.06, "asymmetry": 0.35}, "C7": {"Vzz_1e21_V_per_m2": 3.92, "asymmetry": 0.58}, "C8": {"Vzz_1e21_V_per_m2": -2.75, "asymmetry": 0.23}, "C9": {"Vzz_1e21_V_per_m2": -2.67, "asymmetry": 0.29}, "C10": {"Vzz_1e21_V_per_m2": 2.5, "asymmetry": 0.48}, "C11": {"Vzz_1e21_V_per_m2": 2.55, "asymmetry": 0.45}, "C12": {"Vzz_1e21_V_per_m2": -3.85, "asymmetry": 0.05}, "C13": {"Vzz_1e21_V_per_m2": 3.1, "asymmetry": 0.13}, "C14": {"Vzz_1e21_V_per_m2": 2.04, "asymmetry": 0.68}, "C15": {"Vzz_1e21_V_per_m2": 3.05, "asymmetry": 0.1}, "H1": {"Vzz_1e21_V_per_m2": 2.83, "asymmetry": 0.08, "isotope": "2H", "quadrupole_coupling_size_MHz": 0.196, "highest_NQR_line_MHz": 0.15}, "H2": {"Vzz_1e21_V_per_m2": 2.77, "asymmetry": 0.04, "isotope": "2H", "quadrupole_coupling_size_MHz": 0.191, "highest_NQR_line_MHz": 0.145}, "H3": {"Vzz_1e21_V_per_m2": 2.84, "asymmetry": 0.04, "isotope": "2H", "quadrupole_coupling_size_MHz": 0.197, "highest_NQR_line_MHz": 0.149}, "H4": {"Vzz_1e21_V_per_m2": 2.75, "asymmetry": 0.1, "isotope": "2H", "quadrupole_coupling_size_MHz": 0.19, "highest_NQR_line_MHz": 0.147}, "H5": {"Vzz_1e21_V_per_m2": 2.78, "asymmetry": 0.07, "isotope": "2H", "quadrupole_coupling_size_MHz": 0.192, "highest_NQR_line_MHz": 0.147}, "H6": {"Vzz_1e21_V_per_m2": 2.79, "asymmetry": 0.18, "isotope": "2H", "quadrupole_coupling_size_MHz": 0.193, "highest_NQR_line_MHz": 0.153}, "H7": {"Vzz_1e21_V_per_m2": 2.62, "asymmetry": 0.09, "isotope": "2H", "quadrupole_coupling_size_MHz": 0.181, "highest_NQR_line_MHz": 0.14}, "H8": {"Vzz_1e21_V_per_m2": 2.84, "asymmetry": 0.05, "isotope": "2H", "quadrupole_coupling_size_MHz": 0.196, "highest_NQR_line_MHz": 0.15}, "H9": {"Vzz_1e21_V_per_m2": 2.79, "asymmetry": 0.08, "isotope": "2H", "quadrupole_coupling_size_MHz": 0.193, "highest_NQR_line_MHz": 0.148}, "H10": {"Vzz_1e21_V_per_m2": 2.84, "asymmetry": 0.06, "isotope": "2H", "quadrupole_coupling_size_MHz": 0.197, "highest_NQR_line_MHz": 0.15}, "H11": {"Vzz_1e21_V_per_m2": 2.61, "asymmetry": 0.06, "isotope": "2H", "quadrupole_coupling_size_MHz": 0.181, "highest_NQR_line_MHz": 0.138}, "H12": {"Vzz_1e21_V_per_m2": 2.82, "asymmetry": 0.06, "isotope": "2H", "quadrupole_coupling_size_MHz": 0.195, "highest_NQR_line_MHz": 0.149}, "H13": {"Vzz_1e21_V_per_m2": 2.64, "asymmetry": 0.05, "isotope": "2H", "quadrupole_coupling_size_MHz": 0.182, "highest_NQR_line_MHz": 0.139}, "O1": {"Vzz_1e21_V_per_m2": 19.4, "asymmetry": 0.03, "isotope": "17O", "quadrupole_coupling_size_MHz": 12.0, "highest_NQR_line_MHz": 3.59}, "O2": {"Vzz_1e21_V_per_m2": 19.9, "asymmetry": 0.07, "isotope": "17O", "quadrupole_coupling_size_MHz": 12.3, "highest_NQR_line_MHz": 3.7}, "O3": {"Vzz_1e21_V_per_m2": 19.5, "asymmetry": 0.02, "isotope": "17O", "quadrupole_coupling_size_MHz": 12.0, "highest_NQR_line_MHz": 3.61}, "O4": {"Vzz_1e21_V_per_m2": 19.4, "asymmetry": 0.01, "isotope": "17O", "quadrupole_coupling_size_MHz": 12.0, "highest_NQR_line_MHz": 3.6}, "N1": {"Vzz_1e21_V_per_m2": -10.1, "asymmetry": 0.27, "isotope": "14N", "quadrupole_coupling_size_MHz": 4.98, "highest_NQR_line_MHz": 4.08}, "N2": {"Vzz_1e21_V_per_m2": -5.04, "asymmetry": 0.55, "isotope": "14N", "quadrupole_coupling_size_MHz": 2.49, "highest_NQR_line_MHz": 2.21}, "N3": {"Vzz_1e21_V_per_m2": -5.85, "asymmetry": 0.15, "isotope": "14N", "quadrupole_coupling_size_MHz": 2.89, "highest_NQR_line_MHz": 2.28}, "N4": {"Vzz_1e21_V_per_m2": -7.98, "asymmetry": 0.09, "isotope": "14N", "quadrupole_coupling_size_MHz": 3.94, "highest_NQR_line_MHz": 3.05}, "Cl": {"Vzz_1e21_V_per_m2": 0.88, "asymmetry": 0.36, "Vzz_axis": "towards a neighbouring O", "isotope": "35Cl", "quadrupole_coupling_size_MHz": 1.74, "highest_NQR_line_MHz": 0.889}}}, "ground_state": {"method": "r²SCAN+rVV10", "program": "dft", "energy_above_hull_meV_per_atom": 461, "magnetic_order": "none"}, "notes_on_the_results": {"notes": ["By Löwdin's projections, Cl's p orbital along the axis of Vzz holds 1.01 electrons, and the two across it 1.01 each on average. These counts move charge from anions to cations, so they compare only between sites with like neighbours, and to about 0.03 electron. In our tests an imbalance of under 0.2 electron followed the gradient poorly.", "Where the asymmetry is near 1, Vzz's sign and axis say little.", "The remaining notes are on the crystal's structure and ground state.", "Its volume ends 7% smaller than in the measured structure from which it began. The calculation leaves out thermal and zero-point expansion."]}, "run_times": {"this_property": ["r²SCAN+rVV10 single point with electric field gradients (74 atoms, 60 k-points): 53 s on 16 vCPUs (Intel Xeon).", "r²SCAN+rVV10 single point (74 atoms, 60 k-points): 69 s on 16 vCPUs (Intel Xeon).", "Together these used 33 vCPU-minutes."]}}